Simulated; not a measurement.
{"material": "perovskite SrHfO₃, as a (001) film at +1% biaxial strain", "wanted": "its permittivity, soft modes and gap, as a capacitor's dielectric", "series": ["perovskite SrMO₃, as a (001) film at +1% biaxial strain: M changes", "perovskite SrHfO₃, as a (001) film under biaxial strain: the strain changes", "perovskite AHfO₃, as a (001) film at +1% biaxial strain: A changes"], "method": "Plane-wave PAW DFT in VASP 6.6.1 (a patched build, r10), at 0 K and without spin, in a neutral periodic cell, Sr₄Hf₄O₁₂. It has a cutoff of 600 eV, mostly the GW potentials, a correction for Pulay stress, and 16 k-points, moved a quarter of a step off Γ. The learned potential PET-MAD searched for distortions from 34 shaken starts, in 2 orientations, and PBEsol relaxed its lowest 3 minima and went on from the lowest. Each functional relaxed the atoms and the lattice itself, and went on downhill wherever a vibration at Γ was unstable, alone or with a strain, whose stiffness was taken from the learned potential. So only distortions with this cell's period were tried. The film is a bulk cell with no surfaces, which can stretch and shear out of its plane. Its strain is counted from the stress-free cell's lattice in the same functional, made cubic at its own volume, and is positive in tension. Force constants are by central differences: along all 57 directions in PBEsol, and along the soft and polar ones (11 in r²SCAN+rVV10 and 11 in the LDA) in the others, with PBEsol's between the rest. Optical permittivities and Born charges are by perturbation theory, which VASP doesn't have for meta-GGAs. So each permittivity that is labelled r²SCAN+rVV10 has that functional's structure and forces, but PBEsol's optical part and Born charges on that structure. For fields of 1 MV/cm, the atoms are relaxed at fixed strain under the field's forces on their zero-field Born charges, with the symmetry that the field leaves. Gaps are on a finer mesh through Γ. A hybrid's is for the r²SCAN+rVV10 structure, as PBEsol's gap there plus the hybrid's change from it on a coarse mesh. The dielectric-dependent hybrid is PBE0 with its share of exact exchange set to 1 over PBEsol's mean optical permittivity there.", "definitions": "Permittivities are relative and at fixed strain, for one domain with classical ions at 0 K, and have no part from moving walls, hopping defects or carriers. a, b and c are the conventional axes of the ideal perovskite structure, as this cell deforms them. Where it shears them, values along a, b and c are along the three perpendicular directions that lie nearest to them. A mean is a third of the trace. A numerical range is for every force constant being 0.1 eV/Å² stiffer or softer, and a permittivity is given as over a value where a direction that carries a dipole is too flat to resolve. The permittivity between two fields is the change in electric displacement over the change in field, each applied to the relaxed cell. An axis's soft mode is the lowest transverse vibration that gives at least a tenth of the ions' permittivity along it, or else the one that gives most. Where several give about a tenth, a slight change in the forces can change which that is. Even with no strain, a film's plane can split equal vibrations, and so their share. A negative frequency is an imaginary one. A polar distortion is one that allows a polarisation which the ions on their ideal sites wouldn't, and may be only a dopant's off-centring. Shifts are from the nearest ideal sites, less the anions' mean shift. Their polarisation has no part from the electrons, and includes that of the atoms that move around a dopant or vacancy, which isn't ferroelectricity. Space groups hold within 0.012 Å, and coordinations are Hoppe's effective ones. A cell's framework is the bonds of the cations on Hf's sites, up to 1.3 times each one's mean length. The cell counts as its phase while it keeps most of the ideal framework's bonds, gains few others, and keeps roughly its shape, so it may be tilted, distorted, or rebuilt around a dopant.", "known_errors": ["Against measurements, where the first method is judged by marks that were set beforehand. In these checks alone, a cell with any polar distortion counts as having a 1/ε of 0, since none of the measured crystals is ferroelectric.", "1/ε of zirconates, hafnates, scandates and like perovskites at room temperature, in r²SCAN+rVV10, PBEsol and the LDA: 22 values are off by a mean 10%, 13% and 11%, or with signs −2.5%, −8% and −2.3% (mark 20%). That passes.", "1/ε between undoped oxides or their axes, in r²SCAN+rVV10, PBEsol and the LDA: 20 changes are off by 23%, 24% and 26% of their mean size (mark 50%); the sign is right in 20, 20 and 20 of 20 (mark 80%). That passes. Scored again afterwards, with each polar cell's own permittivity: 20 changes are off by 24%, 26% and 26% of their mean size; the sign is right in 20, 19 and 20 of 20.", "Anatase's soft mode under strain, with no measurement on strained rutile, in r²SCAN+rVV10, PBEsol and the LDA: 3 changes are off by 113%, 121% and 62% of their mean size (mark 50%); the sign is right in 3, 3 and 3 of 3 (mark 100%). That misses.", "The permittivity in a field has no check against measurements for such oxides.", "Undoped oxides' soft modes at room temperature, in r²SCAN+rVV10, PBEsol and the LDA: 11 values are off by a mean 17%, 27% and 15%, or with signs −14%, −27% and −9% (mark 15%). That misses.", "Lattice constants from rutile to RuO₂, IrO₂ and SnO₂, in r²SCAN+rVV10, PBEsol and the LDA: 6 changes are off by 10%, 17% and 16% of their mean size (mark 20%); the sign is right in 6, 6 and 6 of 6 (mark 100%). That passes.", "Undoped oxides' lattice constants at room temperature, in r²SCAN+rVV10, PBEsol and the LDA: 12 values are off by a mean 0.2%, 0.3% and 1.2%, or with signs −0.2%, −0.3% and −1.2% (mark 0.5%). That passes.", "Undoped oxides' optical permittivity, which for the first method is PBEsol's on its structure, in r²SCAN+rVV10, PBEsol and the LDA: 7 values are off by a mean 15%, 16% and 15%, or with signs 15%, 16% and 15% (mark 10%). That misses.", "Undoped oxides' gaps, mostly optical ones, in HSE06, the dielectric-dependent hybrid, r²SCAN+rVV10, PBEsol and the LDA: 18 values are off by a mean 8%, 6%, 29%, 42% and 40%, or with signs −2.6%, 3.0%, −29%, −42% and −40% (mark 10%); 11 changes are off by 38%, 20%, 38%, 48% and 43% of their mean size (mark 50%); the sign is right in 10, 11, 10, 9 and 10 of 11 (mark 80%). That passes.", "A ferroelectric cell's permittivity is that of one frozen domain. So a dopant or strain that makes it more polar can lower it here, and yet raise it at room temperature, by bringing the Curie point nearer. No such permittivity has a check against measurements.", "A finer k-mesh moved a soft mode's force constant by up to 0.1 eV/Å² in rutile, anatase and SrTiO₃, which is about 3% of a permittivity of 100, and 30% of one of 1,000. Equivalent axes can differ by as much. Four cases were repeated whole on finer meshes, which moved their gaps by under 1%.", "In the first 63 repeats in Quantum ESPRESSO, with other potentials, PBEsol's 1/ε differed by a median 3%. Soft crystals differed more: KTaO₃'s permittivity was about 330 here and 2,500 there, and BaO's 109 and 75.", "The learned potential slightly favours polar forms. Of the first 135 cells that were searched again from another seed, two ended lower, by 1 and 4 meV per formula unit. "], "static_permittivity_normal_to_the_film": {"r²SCAN+rVV10": 26.7, "PBEsol": 29.6, "LDA": 27.6}, "static_permittivity_along_a_b_c": {"r²SCAN+rVV10": [31.0, 31.0, 26.7], "PBEsol": [33.7, 33.7, 29.6], "LDA": [30.6, 30.6, 27.6]}, "mean_static_permittivity": {"r²SCAN+rVV10": 29.6, "PBEsol": 32.3, "LDA": 29.6}, "principal_static_permittivities": {"r²SCAN+rVV10": [26.7, 27.4, 34.6], "PBEsol": [29.6, 30.4, 37.1], "LDA": [27.6, 28.0, 33.2]}, "optical_permittivity_along_a_b_c": {"PBEsol on the r²SCAN+rVV10 structure": [4.45, 4.45, 4.41], "PBEsol": [4.46, 4.46, 4.41], "LDA": [4.48, 4.48, 4.43]}, "normal to the film": {"static_permittivity's_numerical_range": {"r²SCAN+rVV10": [26.2, 27.4], "PBEsol": [28.8, 30.4], "LDA": [27.0, 28.3]}, "permittivity_between_fields_of_±1_MV_per_cm": {"r²SCAN+rVV10": 26.7, "PBEsol": 29.6, "LDA": 27.6}, "polarisation_gained_in_each_field_uC_per_cm2": {"r²SCAN+rVV10": [2.28, 2.28], "PBEsol": [2.53, 2.53], "LDA": [2.35, 2.35]}, "energy_stored_in_each_field_J_per_cm3": {"r²SCAN+rVV10": [1.14, 1.14], "PBEsol": [1.27, 1.27], "LDA": [1.18, 1.18]}}, "soft_mode_along_a_b_c_per_cm": {"r²SCAN+rVV10": [126, 126, 126], "PBEsol": [122, 122, 119], "LDA": [133, 133, 125]}, "its_share_of_the_ions'_permittivity": {"r²SCAN+rVV10": [0.18, 0.18, 0.28], "PBEsol": [0.18, 0.18, 0.29], "LDA": [0.15, 0.15, 0.27]}, "the_cell's_lowest_and_highest_optical_vibration_per_cm": {"PBEsol": [80, 799]}, "gap_eV": {"r²SCAN+rVV10": 4.73, "PBEsol": 4.16, "LDA": 4.13, "HSE06": 5.82, "dielectric-dependent hybrid": 6.34}, "dielectric-dependent_hybrid's_share_of_exact_exchange": 0.225, "space_group": {"r²SCAN+rVV10": "Pnma", "PBEsol": "Pnma", "LDA": "Pnma"}, "a_b_c_A": {"r²SCAN+rVV10": [4.116, 4.116, 4.047], "PBEsol": [4.112, 4.112, 4.042], "LDA": [4.077, 4.077, 4.007]}, "angles_deg": {"r²SCAN+rVV10": [90.0, 90.0, 90.0], "PBEsol": [90.0, 90.0, 90.0], "LDA": [90.0, 90.0, 90.0]}, "volume_per_formula_unit_A3": {"r²SCAN+rVV10": 68.57, "PBEsol": 68.36, "LDA": 66.6}, "mean_polar_shift_of_Hf_along_a_b_c_A": {"r²SCAN+rVV10": [0.0, 0.0, 0.0], "PBEsol": [0.0, 0.0, 0.0], "LDA": [0.0, 0.0, 0.0]}, "mean_angle_at_the_anions_that_join_octahedra_deg": {"r²SCAN+rVV10": 158.0, "PBEsol": 157.0, "LDA": 156.0}, "as_a_film": {"normal_along_a_b_c": [0.0, 0.0, 1.0], "mean_stress_in_the_plane_GPa": {"r²SCAN+rVV10": 3.3, "PBEsol": 3.1, "LDA": 3.3}, "energy_over_the_stress-free_cell_meV_per_formula_unit": {"r²SCAN+rVV10": 13.3, "PBEsol": 13.0, "LDA": 13.4}}, "what_explains_them_in_r²SCAN+rVV10": {"by_element": {"Sr": {"mean_bond_A": 2.707, "shortest_bond_A": 2.529, "coordination": 8.3, "largest_shift_A": 0.14, "mean_PBEsol_born_charge_along_a_b_c_e": [2.54, 2.54, 2.45]}, "Hf": {"mean_bond_A": 2.085, "shortest_bond_A": 2.069, "coordination": 6.0, "largest_shift_A": 0.0, "mean_PBEsol_born_charge_along_a_b_c_e": [5.69, 5.69, 5.77]}, "O": {"largest_shift_A": 0.43, "mean_PBEsol_born_charge_along_a_b_c_e": [-2.74, -2.74, -2.74]}}, "framework's_bonds": {"ideal": 24, "lost": 0, "new": 0}, "valence_edge": {"over_the_mean_potential_at_the_oxygen_cores_eV": 121.51, "elements'_shares": {"O": 0.93}}, "conduction_edge": {"over_the_mean_potential_at_the_oxygen_cores_eV": 126.24, "elements'_shares": {"Hf": 0.82, "Sr": 0.12, "O": 0.06}}}, "changes": {"from": "perovskite SrHfO₃, as a (001) film at 0% biaxial strain", "1000 over the static permittivity normal to the film": {"r²SCAN+rVV10": 0.6, "PBEsol": -0.3, "LDA": -0.5, "methods_agree_on_the_sign": "too close to tell"}, "1000 over the mean static permittivity": {"r²SCAN+rVV10": -2.4, "PBEsol": -2.3, "LDA": -1.7, "methods_agree_on_the_sign": "yes"}, "the permittivity between fields of ±1 MV/cm normal to the film": {"r²SCAN+rVV10": -0.6, "PBEsol": 0.3, "LDA": 0.3, "methods_agree_on_the_sign": "too close to tell"}, "the gap, in eV": {"r²SCAN+rVV10": -0.04, "PBEsol": -0.02, "LDA": 0.0, "HSE06": -0.03, "dielectric-dependent hybrid": -0.04, "methods_agree_on_the_sign": "too close to tell"}}, "r²SCAN+rVV10_structure": {"cell_A": [[4.116, 4.116, 0.0], [4.116, -4.116, 0.0], [0.0, 0.0, -8.094]], "fractional_positions": {"Sr": "0.9944 0.9760 0.5000; 0.0056 0.0240 0.0000; 0.5056 0.4760 0.5000; 0.4944 0.5240 0.0000", "Hf": "0.0000 0.5000 0.7500; 0.0000 0.5000 0.2500; 0.5000 0.0000 0.7500; 0.5000 0.0000 0.2500", "O": "0.0728 0.5146 0.5000; 0.9272 0.4854 0.0000; 0.2771 0.2773 0.7878; 0.4272 0.0146 0.5000; 0.2771 0.2773 0.2122; 0.5728 0.9854 0.0000; 0.2229 0.7773 0.7878; 0.2229 0.7773 0.2122; 0.7771 0.2227 0.7122; 0.7229 0.7227 0.7122; 0.7771 0.2227 0.2878; 0.7229 0.7227 0.2878"}}, "run_times": ["a search with the learned potential PET-MAD, 2 runs (20 atoms): 61 to 96 s each on 16 vCPUs (AMD EPYC).", "PBEsol relaxation in VASP, 6 runs (20 atoms): 121 to 231 s each on 16 vCPUs (AMD EPYC, Intel Xeon).", "PBEsol forces on displaced atoms in VASP, 4 runs (20 atoms): 451 to 791 s each on 16 vCPUs (AMD EPYC, Intel Xeon).", "r²SCAN+rVV10 relaxation in VASP, 2 runs (20 atoms): 636 to 967 s each on 16 vCPUs (AMD EPYC, Intel Xeon).", "PBEsol permittivity and Born charges by perturbation theory in VASP, 3 runs (20 atoms): 532 to 755 s each on 16 vCPUs (AMD EPYC, Intel Xeon).", "r²SCAN+rVV10 forces on displaced atoms in VASP, 5 runs (20 atoms): 528 to 811 s each on 16 vCPUs (AMD EPYC).", "r²SCAN+rVV10 relaxation under constant forces in VASP (20 atoms): 680 s on 16 vCPUs (Intel Xeon).", "r²SCAN+rVV10 levels on a fine mesh in VASP (20 atoms): 442 s on 16 vCPUs (AMD EPYC).", "PBEsol relaxation under constant forces in VASP (20 atoms): 141 s on 16 vCPUs (AMD EPYC).", "PBEsol levels on a fine mesh in VASP, 3 runs (20 atoms): 139 to 229 s each on 16 vCPUs (AMD EPYC).", "LDA relaxation in VASP, 2 runs (20 atoms): 301 to 820 s each on 16 vCPUs (AMD EPYC).", "LDA forces on displaced atoms in VASP, 5 runs (20 atoms): 86 to 584 s each on 16 vCPUs (AMD EPYC, Intel Xeon).", "LDA permittivity and Born charges by perturbation theory in VASP (20 atoms): 511 s on 16 vCPUs (AMD EPYC).", "LDA relaxation under constant forces in VASP (20 atoms): 150 s on 16 vCPUs (AMD EPYC).", "LDA levels on a fine mesh in VASP (20 atoms): 185 s on 16 vCPUs (AMD EPYC).", "HSE06 single point in VASP, 2 runs (20 atoms): 523 to 683 s each on 32 vCPUs (AMD EPYC).", "dielectric-dependent hybrid single point in VASP (20 atoms): 541 s on 32 vCPUs (Intel Xeon)."]}